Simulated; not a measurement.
{"material": "Sb₂Te₂Se on MoS₂", "family": "stacked monolayers of unlike semiconductors", "design": {"first": "MoS2", "second": "Sb2Te2Se"}, "what": "The band offsets of one monolayer on another. The barrier for an electron is the second sheet's conduction edge less the first's, and for a hole the first's valence edge less the second's. Where a sheet's two faces are of different elements, the one named last faces the other sheet. A polar sheet's free structure may be given either way up. No sheet's stability was tested. Structures are Cartesian, in Å.", "method": "Each free sheet is relaxed in r²SCAN+rVV10 within its structure type, after a rough relaxation in PBEsol. Its band edges against the vacuum are HSE06's, with r²SCAN's shift by spin–orbit coupling. A slightly strained common cell, relaxed in r²SCAN+rVV10, adds the dipole that joining makes. It stands for a twisted or incommensurate stack, on which the spacing and binding depend. The sheets' mixing of states and screening of each other are left out, as are excitons, and an alloy is one ordered cell. All is in VASP, without spin polarisation.", "check_against_measurements": {"summary": "No barrier for electrons was scored against a measurement in this family. Five between dichalcogenides of Mo, W or Pt were missed by 0.07 eV on average (Baranowski 2017, Li 2021, Catanzaro 2023, Zhao 2024, Zhang 2025). The one that was found for another sheet, from MoS₂ into BN, is converted from two measurements for holes that disagree (Xing 2020, Huberich 2026), and the calculation is 1.3 eV under their mean. The barrier for holes failed its check, mostly through doubtful measurements that it missed by up to 2.8 eV, as from WSe₂ into SnS₂ (Zribi 2019). It was 0.4 to 0.5 eV too small into BN from three dichalcogenides (Ulstrup 2019, Sushko 2020, Magorrian 2022), and 0.4 too large from MoSe₂ into PbI₂ (Xiao 2020). From WS₂ into GaS it is 0.97 eV, against 0.58 for stoichiometric GaS and 0.92 for a sulphur-poor film (Lu 2021). The least change below is a guess from those misses. No binding energy was checked.", "properties": {"barrier for electrons": {"bar": "unchecked", "least_change_taken_as_resolved": "0.6 eV"}}, "failed": {"barrier for holes": "an error in a change of 1.12 eV, against a bar of 0.35 and 1.07 for predicting no change, mostly through three doubtful measurements among nine"}}, "caution": "Some of these results are doubtful; see the notes after them.", "first": {"name": "MoS2", "formula": "MoS2", "structure_type": "trigonal prisms, like MoS₂", "edges_against_the_facing_vacuum_eV": {"r2SCAN": {"valence": -6.111, "conduction": -4.344}, "HSE06": {"valence": -6.361, "conduction": -4.207}, "HSE06_with_spin_orbit_shift": {"valence": -6.286, "conduction": -4.212}}, "edges_in_this_cell's_zone": ["K", "K"], "gap_eV": 2.074, "least_direct_gap_eV": 2.074, "vacuum_rise_from_far_to_facing_side_eV": 0.0, "before_relaxing": {"symbols": ["S", "Mo", "S"], "cell": [[3.1571, 0.0, 0.0], [-1.57855, 2.734129, 0.0], [0.0, 0.0, 17.153204]], "positions": [[-0.0, 1.822753, 7.0], [0.0, 0.0, 8.576602], [-0.0, 1.822753, 10.153204]]}, "relaxed": {"symbols": ["S", "Mo", "S"], "cell": [[3.174149, 0.0, 0.0], [-1.587075, 2.748894, 0.0], [0.0, 0.0, 17.111484]], "positions": [[-0.0, 1.832596, 7.0], [-0.0, 0.0, 8.555742], [-0.0, 1.832596, 10.111484]]}}, "second": {"name": "Sb2Te2Se", "formula": "Sb2Te2Se", "structure_type": "five planes, like Bi₂Te₃", "edges_against_the_facing_vacuum_eV": {"r2SCAN": {"valence": -5.104, "conduction": -4.239}, "HSE06": {"valence": -5.261, "conduction": -4.224}, "HSE06_with_spin_orbit_shift": {"valence": -5.204, "conduction": -4.442}}, "edges_in_this_cell's_zone": ["0.13 Å⁻¹ from Γ", "Γ"], "gap_eV": 0.762, "least_direct_gap_eV": 0.949, "vacuum_rise_from_far_to_facing_side_eV": 0.0, "before_relaxing": {"symbols": ["Te", "Sb", "Se", "Sb", "Te"], "cell": [[4.245, 0.0, 0.0], [-2.1225, 3.676278, 0.0], [0.0, 0.0, 18.845763]], "positions": [[0.0, 0.0, 7.0], [0.0, 2.450852, 8.415], [2.1225, 1.225426, 9.422881], [0.0, 0.0, 10.430763], [0.0, 2.450852, 11.845763]]}, "relaxed": {"symbols": ["Te", "Sb", "Se", "Sb", "Te"], "cell": [[4.186684, 0.0, 0.0], [-2.093342, 3.625775, 0.0], [0.0, 0.0, 21.052656]], "positions": [[0.0, 0.0, 7.0], [0.0, 2.417183, 8.733736], [2.093342, 1.208592, 10.526328], [-0.0, 0.0, 12.31892], [0.0, 2.417183, 14.052656]]}}, "alignment": "type I, with both carriers lowest in Sb₂Te₂Se", "barriers_from_first_into_second_eV": {"electron": -0.331, "hole": -0.982}, "stack": {"principal_strains": [[-0.0015, -0.0015], [0.0015, 0.0015]], "spacing_A": 3.51, "rigid_binding_meV_per_A2": 16.04, "rise_of_second_sheet_by_the_dipole_eV": -0.1, "before_relaxing": {"symbols": ["S", "Mo", "S", "S", "Mo", "S", "S", "Mo", "S", "S", "Mo", "S", "S", "Mo", "S", "S", "Mo", "S", "S", "Mo", "S", "Te", "Sb", "Se", "Sb", "Te", "Te", "Sb", "Se", "Sb", "Te", "Te", "Sb", "Se", "Sb", "Te", "Te", "Sb", "Se", "Sb", "Te"], "cell": [[8.385698, 0.0, 0.0], [-4.192849, 7.262227, 0.0], [0.0, 0.0, 27.65614]], "positions": [[3.593871, 0.691641, 7.0], [5.390806, 1.037461, 8.555742], [3.593871, 0.691641, 10.111484], [2.994892, 3.804024, 7.0], [4.791828, 4.149844, 8.555742], [2.994892, 3.804024, 10.111484], [0.598978, 1.729102, 7.0], [2.395914, 2.074922, 8.555742], [0.598978, 1.729102, 10.111484], [2.395914, 6.916407, 7.0], [0.0, 0.0, 8.555742], [2.395914, 6.916407, 10.111484], [0.0, 4.841485, 7.0], [1.796936, 5.187305, 8.555742], [0.0, 4.841485, 10.111484], [5.989784, 2.766563, 7.0], [-0.598978, 3.112383, 8.555742], [5.989784, 2.766563, 10.111484], [-2.994892, 5.878946, 7.0], [-1.197956, 6.224766, 8.555742], [-2.994892, 5.878946, 10.111484], [-1.786424, 3.801114, 20.65614], [0.31, 2.590743, 18.922404], [6.599274, 1.380371, 17.129812], [-1.786424, 3.801114, 15.33722], [0.31, 2.590743, 13.603484], [2.406425, 3.801114, 20.65614], [4.502849, 2.590743, 18.922404], [2.406425, 1.380371, 17.129812], [2.406425, 3.801114, 15.33722], [4.502849, 2.590743, 13.603484], [0.31, 0.17, 20.65614], [-1.786424, 6.221856, 18.922404], [4.50285, 5.011485, 17.129812], [0.31, 0.17, 15.33722], [-1.786424, 6.221856, 13.603484], [4.502849, 0.17, 20.65614], [2.406425, 6.221856, 18.922404], [0.310001, 5.011485, 17.129812], [4.502849, 0.17, 15.33722], [2.406425, 6.221856, 13.603484]]}, "relaxed": {"symbols": ["S", "Mo", "S", "S", "Mo", "S", "S", "Mo", "S", "S", "Mo", "S", "S", "Mo", "S", "S", "Mo", "S", "S", "Mo", "S", "Te", "Sb", "Se", "Sb", "Te", "Te", "Sb", "Se", "Sb", "Te", "Te", "Sb", "Se", "Sb", "Te", "Te", "Sb", "Se", "Sb", "Te"], "cell": [[8.385698, 0.0, 0.0], [-4.192849, 7.262227, 0.0], [0.0, 0.0, 27.677802]], "positions": [[3.593504, 0.691593, 7.002787], [5.390033, 1.0391, 8.55833], [3.593696, 0.691193, 10.122914], [2.994844, 3.803676, 7.002971], [4.791195, 4.148884, 8.560843], [2.99335, 3.805306, 10.123035], [0.599486, 1.729171, 7.000541], [2.396855, 2.074614, 8.560309], [0.600254, 1.723613, 10.110332], [2.395267, 6.916436, 7.0], [-5e-06, -0.000939, 8.553999], [2.396243, 6.921461, 10.107339], [-0.000136, 4.84182, 7.002183], [1.796229, 5.187423, 8.559975], [0.000564, 4.841955, 10.124276], [5.989757, 2.76707, 7.002163], [-0.597775, 3.11273, 8.559522], [5.994111, 2.766705, 10.119471], [-2.994713, 5.878015, 7.001517], [-1.198448, 6.22429, 8.562005], [-2.999946, 5.877444, 10.11628], [-1.786455, 3.800709, 20.677598], [0.30903, 2.590295, 18.945737], [6.600897, 1.381387, 17.153236], [-1.784378, 3.800943, 15.365079], [0.307699, 2.596744, 13.629693], [2.406745, 3.801333, 20.677558], [4.502604, 2.590317, 18.946816], [2.406432, 1.378683, 17.15334], [2.406914, 3.802714, 15.365981], [4.50059, 2.590749, 13.624458], [0.309781, 0.170101, 20.677802], [-1.78658, 6.222064, 18.945167], [4.502089, 5.013129, 17.153423], [0.310782, 0.169545, 15.367225], [-1.780964, 6.223407, 13.626357], [4.502744, 0.170452, 20.677593], [2.406666, 6.221307, 18.945773], [0.309262, 5.012039, 17.153895], [4.500834, 0.169446, 15.365582], [2.406536, 6.214659, 13.632026]]}}, "notes_on_the_results": {"warnings": ["One barrier is too near zero for this method to settle the type of alignment."]}, "run_times": ["r²SCAN+rVV10 relaxation of a free sheet in VASP, on 10×10 k-points (3 atoms): 214 s on 16 vCPUs (AMD EPYC).", "r²SCAN and HSE06 bands of a free sheet in VASP, on 18×18 k-points (3 atoms): 207 s on 16 vCPUs (AMD EPYC).", "r²SCAN bands of a free sheet with spin–orbit coupling in VASP, on 36×36 k-points (3 atoms): 238 s on 16 vCPUs (AMD EPYC).", "r²SCAN+rVV10 relaxation of a free sheet in VASP, on 8×8 k-points (5 atoms): 935 s on 16 vCPUs (AMD EPYC).", "r²SCAN and HSE06 bands of a free sheet in VASP, on 12×12 k-points (5 atoms): 254 s on 16 vCPUs (AMD EPYC).", "r²SCAN bands of a free sheet with spin–orbit coupling in VASP, on 24×24 k-points (5 atoms): 372 s on 16 vCPUs (AMD EPYC).", "r²SCAN+rVV10 search for the stack's spacing in VASP, on 3×3 k-points (41 atoms): 1,132 s on 16 vCPUs (AMD EPYC).", "r²SCAN+rVV10 relaxation of the stack in VASP, on 3×3 k-points (41 atoms): 1,006 s on 16 vCPUs (AMD EPYC).", "r²SCAN+rVV10 energy and dipole of the stack in VASP, on 3×3 k-points (41 atoms): 444 s on 16 vCPUs (AMD EPYC).", "r²SCAN+rVV10 energy and dipole of the stack's lower sheet in VASP, on 3×3 k-points (21 atoms): 440 s on 16 vCPUs (AMD EPYC).", "r²SCAN+rVV10 energy and dipole of the stack's upper sheet in VASP, on 3×3 k-points (20 atoms): 388 s on 16 vCPUs (AMD EPYC)."]}